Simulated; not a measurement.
{"title": "A matched pair for the selective deposition of TiO₂: Ti(NMe₂)₄, with SiMe₂(NMe₂)₂ as the inhibitor, on Ru(0001) and on Si₃N₄", "precursor": "Ti(NMe₂)₄ [tetrakis(dimethylamido)titanium]", "inhibitor": "SiMe₂(NMe₂)₂ [bis(dimethylamino)dimethylsilane]", "co-reactant": "H₂O [water]", "series": ["Selective deposition: each precursor, after SiMe₂(NMe₂)₂ [bis(dimethylamino)dimethylsilane], on two surfaces. The first is bare Ru(0001), and the second is amorphous Si₃N₄ with 4.3 NH₂ and 4.3 NH per nm²", "Selective deposition: Ti(NMe₂)₄ [tetrakis(dimethylamido)titanium], after each inhibitor, on two surfaces. The first is bare Ru(0001), and the second is amorphous Si₃N₄ with 4.3 NH₂ and 4.3 NH per nm²"], "method": "Plane-wave PAW DFT, on periodic slabs. Learned potentials quenched any glass and proposed the poses and paths, and r²SCAN+rVV10 refined the lowest, so it gives the structures, bond lengths and charges. The other functionals' energies are single points on those structures, with hybrids only where the slab has a gap. A lower pose or path may exist, and only a few sorts of first reaction were searched. On a layer those were up to three sorts at what is left of the surface, and one attack on the inhibitor.", "known_errors": "Such calculations failed our test of whether they predict a measured selectivity. A kinetic rule, which we fixed beforehand, turned their energies into a call of growth on one surface, on the other, or with no selectivity. It was right for 22 of 50 published cases (44%), where always saying “no selectivity” is right for 25. Of the 25 selective cases it got 6 and had 3 backwards, and it called 9 of the other 25 selective. Where all the functionals agreed it was right for 19 of 38. On 24 further cases it got 11, as does that same guess. This tests the slabs, the energies and that rule together, and says nothing of any one energy's accuracy. The simpler comparisons of rates that are given here weren't tested themselves, and neither they nor the methods' agreement should be read as a forecast of whether or where a film grows. Each surface is one small, ideal patch, which is taken to stay as it is. A rate is that of the most reactive site that was found, however scarce, so a face with few such sites can seem as reactive as one with many. Steps, grain boundaries, dirt, later reactions, the precursor's decomposition in the gas and the growth of nuclei are left out, so a ratio of first steps' rates isn't a film's selectivity. This method's transition states missed our check against measurements: r²SCAN+rVV10 put 18 of 19, mostly of small molecules on silicon and metals, lower against the gas than experiments do, and was off by 0.38 eV on average (76% of their mean size, or 3.7 decades in a rate at 250 °C), and rev-vdW-DF2 by 0.30 eV (59%). A second check judged r²SCAN+rVV10's mean errors by pass marks that we fixed beforehand. Its measurements are mostly of small molecules, and its desorptions mostly of weakly bound ones, near 200 K. The 55 free-energy barriers to desorption from metals were 22% off, mostly too high, which passes, but is no better than guessing one value for all (rev-vdW-DF2 was 30% off, mostly too low, and misses). Without Au and Ag r²SCAN+rVV10's error is 32%, which would miss. The 31 on bare oxides and graphite were 18% off, which passes (rev-vdW-DF2 was 29% off, and misses). The 20 prefactors of desorption were 1.5 decades off, mostly too high, which only just passes, but is no better than guessing one value for all. The 16 free-energy barriers to a first reaction on metals were 26% off, mostly too low, which misses (rev-vdW-DF2 was 26% off, mostly too low, and misses). The 14 free-energy barriers to a layer's decomposition on metals were 51% off, mostly too high, which misses, and is no better than guessing one value for all (rev-vdW-DF2 was 50% off, and misses). The worst was four times too high, in a perfect layer that left its fragments no free site, and 3 more layers gave no value. The 10 chances that a precursor reacts at a collision were 4.2 decades off, too high in 8, which misses, and is no better than guessing one value for all (rev-vdW-DF2 was 4.0 decades off, too high in 8, and misses). About half of those references are our estimates from the dose that saturates a face, whereas the calculation is for its best site. The 12 chances that H₂ or CH₄ reacts at a collision with a metal were 1.6 decades off, too high in 12, which passes (rev-vdW-DF2 was 1.0 decades off, too high in 10, and passes). The 43 full layers' densities were 27% off, which misses. On metals the outcome was right for 42 of 43 molecules that react on heating, and 18 of 27 that leave whole, which misses. Another 5 of its slowest cases hadn't ended. No rate was checked for a precursor of Mo, Ru or Hf, on a native oxide, or for any precursor on a layer. The Si₃N₄ slab isn't in its lowest form. The values here count from the slab as it was prepared, unless they say otherwise.", "definitions": "Energies are electronic ones, in eV, with no zero-point term. A binding energy, a top and a reaction energy count from the surface and the molecule apart, and are negative where they lie lower. A reaction's top is its highest saddle, or what stands in for one, and its products may lie higher still. Its barrier is that top above the whole molecule's bound state, as it's given. No barrier was searched between that state and the gas or a path's start, so the desorption barrier is taken as the binding's size. A reaction's values are those of the site where its path was followed, and its product may lie lower at another. A table of the fastest reaction's rates takes each method's own fastest at each temperature. But on a layer each reaction's way in from the gas was followed too, and gives the top where it's the harder step. A layer's loss counts from the intact layer, with any co-reactant apart. It's that of one of the better-held molecules, so a weaker one may go sooner, and the last ones later. A method that has no value for it is given r²SCAN+rVV10's in the fates. Those and the uptakes are a freshly dosed layer's, before any co-reactant. A star marks what is bound to the surface, and ·H a molecule or ligand that has taken up a hydrogen.", "rates": {"about": "Rates are by transition-state theory, from each named method's energies on r²SCAN+rVV10's structures, with a value for each temperature. The spread is the range of the methods' logarithms. rev-vdW-DF2 and optB88-vdW are close kin, so their agreement shows little. Gases are ideal, with their translation, rigid rotation, symmetry number and spin. Calculated vibrations are r²SCAN+rVV10's harmonic ones, of the whole molecule and of the surface's light atoms that it engages. A small imaginary one counts as real, and any under 50 cm⁻¹ is raised to that. Estimated vibrations come from a rule of ours, which turns a gas's rigid motions into soft vibrations and is fitted to calculated ones, so their prefactors are only typical ones. On 919 calculated states, most of them outside that fit, it misses the free energy's thermal part by 12% on average (about 13-fold in a rate at 280 °C), and by far more with bulky ligands, so it's shifted to match a like calculated state where there is one. For a bulky precursor that is bonded or reacting on an insulator's layer, that shift instead comes from fits of ours to how tightly its structure is held, made on about 4,000 calculated states. With each face left out in turn, they miss those states' thermal part by 5% on average (about threefold in a rate at 250 °C). They're less sure in the most crowded states, and at a top that is no saddle. On a conductor's layer the same fits are used, and are less sure, since they were made on insulators. They're corrected there by half of their mean miss on the clean face, for that precursor or else for others. Every site is taken to cover 0.2 nm², to match the calculated one, to ignore its neighbours and to trap each molecule that strikes it while it's empty. Desorption follows from that by detailed balance. “At once” marks a constant over kT/h, about 10¹³ s⁻¹, where this theory fails and no spread is given. A reaction's rate is how fast an unreacted site is converted for good, if that were its only reaction. A product can fall back until its by-product leaves, or until a further step uses it up, which is assumed to take a second. Only the time that a site spends unreacted is counted, so a rate can exceed that step's. A layer's group that leaves as a molecule counts as lost only once it's in the gas. An H atom that splits off an arriving molecule on a metal is assumed not to return. The rate includes the wait for a molecule, so it can't exceed the collisions, and methods that all reach that limit may still differ on the barrier. Tunnelling, other conformers and a weakly bound molecule's free gliding are left out, so the spread isn't the whole error. These are single steps on an ideal face, and not rates of growth.", "celsius": [150, 250, 350], "pressures_Pa": {"precursor": 10, "inhibitor": 100, "co-reactant": 100}}, "surfaces": {"Ru(0001)": {"is": "bare Ru(0001)", "work_function_eV": {"r²SCAN+rVV10": 5.15}}, "Si₃N₄": {"is": "amorphous Si₃N₄ with 4.3 NH₂ and 4.3 NH per nm²", "note": "This is one patch of 1.2 nm² of one glass, whose sites differ from each other and from other patches'. Its top has tetrahedra that share an edge, which may be unusually reactive.", "slab's_band_edges_from_the_vacuum_eV": {"r²SCAN+rVV10": {"highest_filled": -4.53, "lowest_empty": -0.76}, "HSE06-D3(BJ)": {"highest_filled": -5.15, "lowest_empty": -0.75}}}}, "precursor_on_the_clean_surfaces": {"Ru(0001)": {"cell": "1.01 nm², 64 atoms before the gas, 3×3 k-points and 510 eV", "doubts": ["Some of these results are doubtful; see the notes after them."], "whole_molecule": {"held_by": "3 bonds between its Ti and the face's Ru and 3 bonds between its N and the face's Ru", "shortest_distances_Å": {"its Ti to the face's Ru": 2.76, "its N to the face's Ru": 2.16}, "its_most_stretched_bond": "Ti–N, by 8%", "bader_charge_of_the_bound_molecule_e": -0.11, "binding_energy_eV": {"r²SCAN+rVV10": -3.74, "rev-vdW-DF2": -3.02, "optB88-vdW": -2.98, "spread": "0.76 eV (20%)"}, "vibrations": "calculated", "desorption": {"log10_prefactor_per_second_at_250_C": 23.8, "log10_rate_constant_per_second": {"r²SCAN+rVV10": [-20.6, -12.1, -6.3], "rev-vdW-DF2": [-12.0, -5.1, -0.5], "optB88-vdW": [-11.5, -4.8, -0.2], "spread": [9.1, 7.3, 6.1]}}}, "fastest_reaction_by_r²SCAN+rVV10_at_250_C": {"equation": "Ti(NMe₂)₄ → C₈H₂₃N₄Ti* + H*, by C–H scission", "doubts": ["Some of these results are doubtful; see the notes after them."], "sort": "scission of one of its C–H bonds", "lengths_at_its_top_Å": {"C–H, parting": 1.52}, "bader_charge_of_the_gas's_atoms_at_its_end_e": -0.6, "barrier_eV": {"r²SCAN+rVV10": 0.39, "rev-vdW-DF2": 0.37, "optB88-vdW": 0.45, "spread": "0.08 eV (21%)"}, "top_eV": {"r²SCAN+rVV10": -3.35, "rev-vdW-DF2": -2.65, "optB88-vdW": -2.53, "spread": "0.82 eV (24%)"}, "reaction_energy_eV": {"r²SCAN+rVV10": -4.35, "rev-vdW-DF2": -3.58, "optB88-vdW": -3.42, "spread": "0.93 eV (21%)"}, "vibrations": "calculated", "log10_prefactor_per_second_at_250_C": 13.1, "notes_on_the_results": {"doubts": ["On its path the molecule comes near its periodic image, so the values include that contact."]}}, "log10_rate_of_the_fastest_reaction_per_site_per_second": {"r²SCAN+rVV10": [4.2, 4.2, 4.1], "rev-vdW-DF2": [4.2, 4.2, 4.1], "optB88-vdW": [4.2, 4.2, 4.1], "spread": [0.0, 0.0, 0.0]}, "other_reactions": [{"equation": "Ti(NMe₂)₄ → Ti(NMe₂)₃* + NMe₂*", "no_result": "DFT followed it, but its top, its product or its rate was unsound, so its values are left out. As calculated it wasn't clearly faster than those that are given, though it might be."}], "notes_on_the_results": {"doubts": ["The bound molecule comes within 3.0 Å of its periodic image, so its energy includes that contact."]}}, "Si₃N₄": {"cell": "1.16 nm², 105 atoms before the gas, 1×1 k-points and 510 eV", "whole_molecule": {"held_by": "1 hydrogen bond between its N and the face's H", "shortest_distances_Å": {"its N to the face's H": 2.11}, "bader_charge_of_the_bound_molecule_e": 0.01, "binding_energy_eV": {"r²SCAN+rVV10": -0.92, "rev-vdW-DF2": -0.82, "optB88-vdW": -1.13, "HSE06-D3(BJ)": -1.04, "ωB97M-V": -1.0, "spread": "0.31 eV (34%)"}, "vibrations": "calculated", "desorption": {"log10_prefactor_per_second_at_250_C": 18.4, "log10_rate_constant_per_second": {"r²SCAN+rVV10": [8.6, 10.5, 11.8], "rev-vdW-DF2": [9.8, 11.5, 12.6], "optB88-vdW": [6.1, 8.5, 10.1], "HSE06-D3(BJ)": [7.2, 9.3, 10.8], "ωB97M-V": [7.7, 9.7, 11.1], "spread": [3.7, 3.0, 2.5]}}}, "fastest_reaction_by_r²SCAN+rVV10_at_250_C": {"equation": "N–H* + Ti(NMe₂)₄ → N–Ti(NMe₂)₃* + HNMe₂", "sort": "exchange of its NMe₂ with the face's N–H", "lengths_at_its_top_Å": {"N–H, parting": 1.28, "H–N, forming": 1.3, "Ti–N, forming": 2.3}, "barrier_eV": {"r²SCAN+rVV10": 0.51, "rev-vdW-DF2": 0.55, "optB88-vdW": 0.54, "HSE06-D3(BJ)": 0.56, "ωB97M-V": 0.66, "spread": "0.15 eV (29%)"}, "top_eV": {"r²SCAN+rVV10": -0.4, "rev-vdW-DF2": -0.27, "optB88-vdW": -0.59, "HSE06-D3(BJ)": -0.48, "ωB97M-V": -0.34, "spread": "0.32 eV (80%)"}, "reaction_energy_with_the_by_product_in_the_gas_eV": {"r²SCAN+rVV10": -0.63, "rev-vdW-DF2": -0.52, "optB88-vdW": -0.76, "HSE06-D3(BJ)": -0.83, "ωB97M-V": -0.77, "spread": "0.31 eV (49%)"}, "the_same_with_the_product_settled_to_a_lower_form_which_the_rates_do_not_use_eV": {"r²SCAN+rVV10": -0.74, "rev-vdW-DF2": -0.64, "optB88-vdW": -0.87, "HSE06-D3(BJ)": -0.95, "ωB97M-V": -0.87, "spread": "0.31 eV (42%)"}, "desorption_barrier_of_the_by_product_eV": {"r²SCAN+rVV10": 0.23, "rev-vdW-DF2": 0.15, "optB88-vdW": 0.28, "HSE06-D3(BJ)": 0.11, "ωB97M-V": 0.18, "spread": "0.17 eV (74%)"}, "vibrations": "calculated", "log10_prefactor_per_second_at_250_C": 10.4}, "log10_rate_of_the_fastest_reaction_per_site_per_second": {"r²SCAN+rVV10": [0.9, 0.0, -0.7], "rev-vdW-DF2": [-0.7, -1.3, -1.7], "optB88-vdW": [3.1, 1.8, 0.9], "HSE06-D3(BJ)": [1.8, 0.7, -0.1], "ωB97M-V": [0.2, -0.7, -1.2], "spread": [3.8, 3.1, 2.6]}}}, "inhibitor_on_the_clean_surfaces": {"Ru(0001)": {"cell": "1.01 nm², 64 atoms before the gas, 3×3 k-points and 510 eV", "whole_molecule": {"held_by": "2 bonds between its N and the face's Ru", "shortest_distances_Å": {"its N to the face's Ru": 2.3}, "its_most_stretched_bond": "Si–N, by 4%", "bader_charge_of_the_bound_molecule_e": 0.05, "binding_energy_eV": {"r²SCAN+rVV10": -2.08, "rev-vdW-DF2": -1.63, "optB88-vdW": -1.66, "spread": "0.45 eV (22%)"}, "vibrations": "calculated", "desorption": {"log10_prefactor_per_second_at_250_C": 20.5, "log10_rate_constant_per_second": {"r²SCAN+rVV10": [-3.6, 1.0, 4.1], "rev-vdW-DF2": [1.7, 5.3, 7.8], "optB88-vdW": [1.4, 5.0, 7.5], "spread": [5.3, 4.3, 3.7]}}}, "fastest_reaction_by_r²SCAN+rVV10_at_250_C": {"equation": "SiMe₂(NMe₂)₂ → C₆H₁₇N₂Si* + H*, by C–H scission", "doubts": ["Some of these results are doubtful; see the notes after them."], "sort": "scission of one of its C–H bonds", "bader_charge_of_the_gas's_atoms_at_its_end_e": -0.55, "barrier_eV": {"r²SCAN+rVV10": 0.23, "rev-vdW-DF2": 0.26, "optB88-vdW": 0.39, "spread": "0.16 eV (70%)"}, "top_eV": {"r²SCAN+rVV10": -1.84, "rev-vdW-DF2": -1.37, "optB88-vdW": -1.27, "spread": "0.57 eV (31%)"}, "reaction_energy_eV": {"r²SCAN+rVV10": -2.75, "rev-vdW-DF2": -2.23, "optB88-vdW": -2.15, "spread": "0.60 eV (22%)"}, "vibrations": "calculated", "log10_prefactor_per_second_at_250_C": 12.3, "notes_on_the_results": {"doubts": ["Its reaction energy is that of a lower form of the product, to which no way was calculated."]}}, "log10_rate_of_the_fastest_reaction_per_site_per_second": {"r²SCAN+rVV10": [5.3, 5.3, 5.2], "rev-vdW-DF2": [5.3, 5.3, 5.2], "optB88-vdW": [5.3, 5.3, 5.2], "spread": [0.0, 0.0, 0.0]}, "other_reactions": [{"equation": "SiMe₂(NMe₂)₂ → SiMe₂(NMe₂)* + NMe₂*", "r²SCAN+rVV10": {"reaction_energy_eV": -2.41}, "notes_on_the_results": {"doubts": ["At 250 °C its product mostly falls back."]}}]}, "Si₃N₄": {"cell": "1.16 nm², 105 atoms before the gas, 1×1 k-points and 510 eV", "whole_molecule": {"held_by": "1 hydrogen bond between its N and the face's H", "shortest_distances_Å": {"its N to the face's H": 2.31}, "bader_charge_of_the_bound_molecule_e": 0.0, "binding_energy_eV": {"r²SCAN+rVV10": -0.75, "rev-vdW-DF2": -0.66, "optB88-vdW": -0.92, "HSE06-D3(BJ)": -0.81, "ωB97M-V": -0.87, "spread": "0.26 eV (35%)"}, "vibrations": "calculated", "desorption": {"log10_prefactor_per_second_at_250_C": 18.2, "log10_rate_constant_per_second": {"r²SCAN+rVV10": [10.6, 12.0, 13.0], "rev-vdW-DF2": [11.7, 12.9, "at once"], "optB88-vdW": [8.6, 10.4, 11.7], "HSE06-D3(BJ)": [9.9, 11.5, 12.5], "ωB97M-V": [9.2, 11.0, 12.1], "spread": [3.1, 2.5, null]}}}, "fastest_reaction_by_r²SCAN+rVV10_at_250_C": {"equation": "N–H* + SiMe₂(NMe₂)₂ → N–SiMe₂(NMe₂)* + HNMe₂", "sort": "exchange of its NMe₂ with the face's N–H", "lengths_at_its_top_Å": {"N–H, parting": 1.69, "H–N, forming": 1.07, "Si–N, forming": 2.45}, "barrier_eV": {"r²SCAN+rVV10": 1.43, "rev-vdW-DF2": 1.38, "optB88-vdW": 1.43, "HSE06-D3(BJ)": 1.43, "ωB97M-V": 1.49, "spread": "0.11 eV (8%)"}, "top_eV": {"r²SCAN+rVV10": 0.68, "rev-vdW-DF2": 0.72, "optB88-vdW": 0.5, "HSE06-D3(BJ)": 0.61, "ωB97M-V": 0.62, "spread": "0.22 eV (32%)"}, "reaction_energy_with_the_by_product_in_the_gas_eV": {"r²SCAN+rVV10": -0.47, "rev-vdW-DF2": -0.41, "optB88-vdW": -0.56, "HSE06-D3(BJ)": -0.62, "ωB97M-V": -0.55, "spread": "0.21 eV (45%)"}, "desorption_barrier_of_the_by_product_eV": {"r²SCAN+rVV10": 0.43, "rev-vdW-DF2": 0.41, "optB88-vdW": 0.52, "HSE06-D3(BJ)": 0.48, "ωB97M-V": 0.45, "spread": "0.11 eV (26%)"}, "vibrations": "calculated", "log10_prefactor_per_second_at_250_C": 11.3}, "log10_rate_of_the_fastest_reaction_per_site_per_second": {"r²SCAN+rVV10": [-10.9, -9.2, -8.0], "rev-vdW-DF2": [-11.4, -9.6, -8.3], "optB88-vdW": [-8.8, -7.5, -6.6], "HSE06-D3(BJ)": [-10.1, -8.6, -7.5], "ωB97M-V": [-10.3, -8.7, -7.6], "spread": [2.6, 2.1, 1.7]}}}, "inhibitor_layers": {"Ru(0001)": {"form": "a layer of SiC₆H₁₇N₂ from SiMe₂(NMe₂)₂, held by C–Ru and N–Ru bonds (SiMe₂(NMe₂)₂ → SiC₆H₁₇N₂* + ½ H₂)", "molecules_in_the_cell": 3, "molecules_per_nm2": 1.9, "height_Å": 5.5, "bonds_to_the_face": {"C–Ru": {"for_each_molecule": 1.7, "mean_Å": 2.22}, "N–Ru": {"for_each_molecule": 1.3, "mean_Å": 2.29}}, "share_of_the_face_hidden_from_above": 0.93, "widest_opening_from_above_Å": 1.3, "widest_opening_with_one_missing_Å": 5.4, "energy_of_adding_the_first_eV": {"r²SCAN+rVV10": -2.2, "rev-vdW-DF2": -1.79, "optB88-vdW": -1.77, "spread": "0.43 eV (20%)"}, "loss_by_heat": {"equation": "C₆H₁₇N₂Si* → CH₂* + C₅H₁₅N₂Si*", "doubts": ["Only the scission of one of each molecule's Si–C bonds was searched. Its other bonds may part far sooner.", "Some of these results are doubtful; see the notes after them."], "top_eV": {"r²SCAN+rVV10": 0.22, "rev-vdW-DF2": 0.22, "optB88-vdW": 0.38, "spread": "0.16 eV (73%)"}, "reaction_energy_eV": {"r²SCAN+rVV10": -0.59, "rev-vdW-DF2": -0.53, "optB88-vdW": -0.32, "spread": "0.27 eV (46%)"}, "vibrations": "calculated and estimated", "log10_rate_of_crossing_its_top_per_molecule_per_second": {"r²SCAN+rVV10": [10.8, 11.1, 11.4], "rev-vdW-DF2": [10.8, 11.2, 11.4], "optB88-vdW": [8.9, 9.6, 10.1], "spread": [1.9, 1.6, 1.3]}, "notes_on_the_results": {"doubts": ["By r²SCAN+rVV10 at 250 °C its product mostly falls back, so its rate of crossing is an upper limit on its decomposing by this path.", "In C₆H₁₇N₂Si* → CH₂* + C₅H₁₅N₂Si* nothing was followed to the gas. Its products were reached by no joined path, and may still lie far above their lowest places. So the molecule may decompose nearly as fast as it crosses that top.", "Its reaction energy is that of a lower form of the product, to which no way was calculated."]}}, "loss_by_H₂O": {"equation": "C₆H₁₇N₂Si* + H₂O → SiMe₂(NMe₂)₂ + OH*", "doubts": ["Some of these results are doubtful; see the notes after them."], "top_eV": {"r²SCAN+rVV10": 0.38, "rev-vdW-DF2": 0.51, "optB88-vdW": 0.49, "spread": "0.13 eV (34%)"}, "reaction_energy_with_the_by_product_in_the_gas_eV": {"r²SCAN+rVV10": 0.78, "rev-vdW-DF2": 0.56, "optB88-vdW": 0.63, "spread": "0.22 eV (28%)"}, "vibrations": "calculated", "log10_rate_per_molecule_per_second": {"r²SCAN+rVV10": [-1.4, -0.7, -0.3], "rev-vdW-DF2": [-3.0, -2.0, -1.3], "optB88-vdW": [-2.7, -1.8, -1.1], "spread": [1.6, 1.3, 1.0]}, "notes_on_the_results": {"doubts": ["The layer is crowded, in that its weakest molecule gains 1.4 eV less than a lone one in r²SCAN+rVV10. Any one molecule's loss can relieve that, so a fast loss may only thin the layer."]}}}, "Si₃N₄": {"no_layer": "No layer was built, since by r²SCAN+rVV10 the whole molecule leaves within a second even at 100 °C, and no reaction that was found would leave a lasting product within an hour at 1 kPa and up to 400 °C."}}, "precursor_on_a_full_layer": {"Ru(0001)": {"note": "These take the layer as given, though r²SCAN+rVV10 doesn't show it to stay at 150 or 250 or 350 °C.", "cell": "1.57 nm², with 178 atoms in the slab and its layer, 2×2 k-points and a cutoff of 510 eV", "whole_molecule": {"held_by": "no bond or hydrogen bond, going by distances", "shortest_distances_Å": {"its Ti to an inhibitor's H": 3.12}, "height_of_its_Ti_above_the_undisturbed_layer's_highest_heavy_atom_Å": 2.1, "bader_charge_of_the_bound_molecule_e": 0.0, "binding_energy_eV": {"r²SCAN+rVV10": -0.69, "rev-vdW-DF2": -0.54, "optB88-vdW": -0.84, "spread": "0.30 eV (43%)"}, "vibrations": "estimated", "desorption": {"log10_rate_constant_per_second": {"r²SCAN+rVV10": [11.9, "at once", "at once"], "rev-vdW-DF2": ["at once", "at once", "at once"], "optB88-vdW": [10.2, 11.8, 13.0]}}}, "fastest_reaction_by_r²SCAN+rVV10_at_250_C": {"equation": "Ti(NMe₂)₄ → C₈H₂₃N₄Ti* + H*, by C–H scission", "doubts": ["Some of these results are doubtful; see the notes after them."], "sort": "scission of one of its C–H bonds", "lengths_at_its_top_Å": {"C–H, parting": 1.74}, "barrier_eV": {"r²SCAN+rVV10": 1.22, "rev-vdW-DF2": 1.39, "optB88-vdW": 1.36, "spread": "0.17 eV (14%)"}, "top_eV": {"r²SCAN+rVV10": 0.52, "rev-vdW-DF2": 0.85, "optB88-vdW": 0.52, "spread": "0.33 eV (63%)"}, "reaction_energy_eV": {"r²SCAN+rVV10": 0.04, "rev-vdW-DF2": 0.45, "optB88-vdW": 0.12, "spread": "0.41 eV"}, "vibrations": "estimated", "log10_prefactor_per_second_at_250_C": 10.5, "notes_on_the_results": {"doubts": ["By r²SCAN+rVV10 at 250 °C its H could return within a second, so its rate holds only if that H is carried off.", "The search moved inhibitors by up to 2.4 Å across the face, and the energies include that. No barrier to those moves was calculated, so the layer may block more than this shows."]}}, "log10_rate_of_the_fastest_reaction_per_site_per_second": {"r²SCAN+rVV10": [-9.3, -8.4, -7.7], "rev-vdW-DF2": [-13.2, -11.5, -10.3], "optB88-vdW": [-9.2, -8.3, -7.7], "spread": [4.0, 3.2, 2.6]}}}, "precursor_on_a_layer_with_one_molecule_missing": {"Ru(0001)": {"note": "These take the layer as given, though r²SCAN+rVV10 doesn't show it to stay at 150 or 250 or 350 °C.", "cell": "1.57 nm², with 152 atoms in the slab and its layer, 2×2 k-points and a cutoff of 510 eV", "doubts": ["Some of these results are doubtful; see the notes after them."], "whole_molecule": {"held_by": "no bond or hydrogen bond, going by distances", "shortest_distances_Å": {"its H to the face's Ru": 2.28}, "height_of_its_Ti_above_the_undisturbed_layer's_highest_heavy_atom_Å": 0.6, "bader_charge_of_the_bound_molecule_e": -0.05, "binding_energy_eV": {"r²SCAN+rVV10": -1.19, "rev-vdW-DF2": -1.0, "optB88-vdW": -1.33, "spread": "0.33 eV (28%)"}, "vibrations": "estimated", "desorption": {"log10_prefactor_per_second_at_250_C": 18.8, "log10_rate_constant_per_second": {"r²SCAN+rVV10": [5.9, 8.4, 10.1], "rev-vdW-DF2": [8.3, 10.3, 11.7], "optB88-vdW": [4.4, 7.2, 9.0], "spread": [3.9, 3.1, 2.7]}}}, "fastest_reaction_by_r²SCAN+rVV10_at_250_C": {"equation": "Ti(NMe₂)₄ → C₈H₂₃N₄Ti* + H*, by C–H scission", "doubts": ["Some of these results are doubtful; see the notes after them."], "sort": "scission of one of its C–H bonds", "lengths_at_its_top_Å": {"C–H, parting": 1.57}, "barrier_eV": {"r²SCAN+rVV10": 0.56, "rev-vdW-DF2": 0.61, "optB88-vdW": 0.7, "spread": "0.14 eV (25%)"}, "top_eV": {"r²SCAN+rVV10": -0.63, "rev-vdW-DF2": -0.39, "optB88-vdW": -0.63, "spread": "0.24 eV (38%)"}, "reaction_energy_eV": {"r²SCAN+rVV10": -1.56, "rev-vdW-DF2": -1.24, "optB88-vdW": -1.41, "spread": "0.32 eV (21%)"}, "vibrations": "estimated", "log10_prefactor_per_second_at_250_C": 12.5, "notes_on_the_results": {"doubts": ["By r²SCAN+rVV10 at 250 °C its H could return within a second, so its rate holds only if that H is carried off."]}}, "log10_rate_of_the_fastest_reaction_per_site_per_second": {"r²SCAN+rVV10": [4.2, 4.1, 3.4], "rev-vdW-DF2": [3.4, 2.3, 1.6], "optB88-vdW": [4.2, 4.1, 3.4], "spread": [0.8, 1.8, 1.8]}, "notes_on_the_results": {"doubts": ["The whole precursor also has a lower state between the inhibitors. The rates don't wait in it, and so may be too high where it's cool."]}}}, "comparison": {"about": "These are calculated steps on ideal slabs, and no forecast of whether or where a film grows, even where the methods agree. A rule that we built on such steps called 22 of 50 published cases of selective deposition rightly (44%), where always saying “no selectivity” gets 25. What follows comes from the same states as the rates above. The precursor's uptake is how often an empty site gains it for at least a second. Where the bound molecule stays that long, every collision is assumed to count, less any that a calculated saddle before that state turns back. Otherwise it's the collisions times the chance of its likeliest reaction that leaves its central atom there. It has a range where a product can fall back or carry that atom off, or where the whole molecule, if it ignored its neighbours, would fill most sites but leaves within a second, as the further step that uses that state up takes a second or no time. Where r²SCAN+rVV10 has a by-product leave within that second, its calculated exit is the further step, and gives no range. By our own criterion the inhibitor stays where a lone molecule takes the layer's form within 100 s at 100 Pa, and then can't return to the gas within a second. A form that loses an H to a metal, or an acidic one to a bare metallic nitride's N or a metal's adsorbed O (whose hop to the metal is assumed), stays instead unless it's over 0.2 eV uphill in free energy, with that H adsorbed or gone as H₂ at 0.1 Pa, and always where we lack the H's energy. The layer is then taken to be complete, unless heat removes one of its molecules, or takes one over the top of a scission on a metal (other than a β hydrogen's), within a second, which may only thin it, and the precursor then has no rate. Nor has it where a form that wouldn't last crosses such a top, or loses one of two fragments other than H, sooner than it returns to the gas. Otherwise, where no form stays the surface is taken to be clean, though a few molecules may still break there, and where only another form does, whose layer wasn't calculated, the precursor has no rate. A layer is full by our own cut-off on what a further molecule gains, and a missing molecule's site is as it was before the inhibitor came. Further bonds, cross-links and reactions of a molecule's leftover ligands are left out, and only a few sorts of loss were searched. A form that has given off a by-product is assumed not to return, though on a hydroxylated oxide it might, by taking a neighbouring OH's proton.", "the_inhibitor's_fate": {"Ru(0001)": {"note": "These leave out a possible way of decomposing, which wasn't searched.", "r²SCAN+rVV10": ["thins or decomposes", "thins or decomposes", "thins or decomposes"], "rev-vdW-DF2": ["thins or decomposes", "thins or decomposes", "thins or decomposes"], "optB88-vdW": ["thins or decomposes", "thins or decomposes", "thins or decomposes"]}, "Si₃N₄": {"r²SCAN+rVV10": ["reacts too slowly to stay", "reacts too slowly to stay", "reacts too slowly to stay"], "rev-vdW-DF2": ["reacts too slowly to stay", "reacts too slowly to stay", "reacts too slowly to stay"], "optB88-vdW": ["reacts too slowly to stay", "reacts too slowly to stay", "reacts too slowly to stay"], "HSE06-D3(BJ)": ["reacts too slowly to stay", "reacts too slowly to stay", "reacts too slowly to stay"], "ωB97M-V": ["reacts too slowly to stay", "reacts too slowly to stay", "reacts too slowly to stay"]}}, "log10_of_the_precursor's_uptake_on_Ru(0001)_over_that_on_Si₃N₄": {"without the inhibitor": {"r²SCAN+rVV10": [3.3, 4.2, 4.8], "rev-vdW-DF2": [4.9, 5.5, 5.9], "optB88-vdW": [1.1, 2.4, 3.3], "spread": [3.8, 3.1, 2.6]}}, "at_250_C": {"the inhibitor": "By r²SCAN+rVV10, on Ru(0001) the inhibitor thins or decomposes, and on Si₃N₄ it reacts too slowly to stay. On Ru(0001) heat breaks up a better-held molecule of the layer in very roughly 10^-11 s (C₆H₁₇N₂Si* → CH₂* + C₅H₁₅N₂Si*, -0.6 eV), though its fragments may rejoin. What that leaves can differ from the calculated gap. On Ru(0001) H₂O removes a better-held molecule of the layer in about 10^1 s (C₆H₁₇N₂Si* + H₂O → SiMe₂(NMe₂)₂ + OH*, +0.8 eV), which may only thin it, as it's crowded. What that leaves can differ from the calculated gap.", "without the inhibitor": "By r²SCAN+rVV10, on Ru(0001) the precursor binds by 3.7 eV and stays, and is assumed to be taken up at every collision, which is an upper limit, as any barrier on its way in is left out. On Si₃N₄ the precursor is taken up by reacting (N–H* + Ti(NMe₂)₄ → N–Ti(NMe₂)₃* + HNMe₂), at about 10^0 s⁻¹. Its calculated uptake is at least tenfold faster on Ru(0001) by all 3 methods. It's over 1 s⁻¹ on both by optB88-vdW."}}, "run_times": {"about": "Measured hours of all the calculations that this pair draws on, most of which other records share. A card is a GPU.", "programs": ["dft", "dft", "PET-MAD-S 1.6.0", "simple-dftd3 1.7"], "r²SCAN+rVV10": {"core_hours": 1699.02}, "rev-vdW-DF2": {"core_hours": 209.84}, "optB88-vdW": {"core_hours": 215.88}, "HSE06-D3(BJ)": {"core_hours": 8.96, "card_hours": 0.03}, "ωB97M-V": {"core_hours": 17.15, "card_hours": 0.06}, "searches, and other runs": {"core_hours": 491.57, "card_hours": 0.15}}}